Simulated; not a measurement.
{"formula": "Pb3Fe2F12", "space_group": "P-1", "property": "refractive index and optical absorption", "method": {"name": "r²SCAN+U by independent particles, moved to HSE06's gap, without excitons, local fields, phonons or spin–orbit coupling", "program": "dft", "known_error": "We have no test on magnets, and in our tests on 54 other crystals with direct gaps over 1.2 eV, it missed the refractive index measured below the gap by 3% on average."}, "notes": ["In a magnet one shift for all transitions is crude, and those within an ion's own shell, which colour many such crystals, are missing. If p, d or f levels of Pb form a band edge, spin–orbit coupling mixes them, which can brighten a weak or forbidden transition, though not one that parity forbids.", "The onsets share the error of HSE06's gap. In our tests on 44 magnetic insulators of 3d metals, HSE06 missed the measured gap, mostly an edge of absorption, by 0.7 eV on average, and was usually too wide.", "Coordinates of k are in the reciprocal axes of the conventional cell.", "The remaining notes are on the crystal's structure and ground state.", "In our tests on five chlorides and bromides, the gap in r²SCAN with a U was up to 1.5 eV too narrow. We have tested no fluoride, whose gap may be several eV too narrow.", "r²SCAN+U can choose the wrong magnetic order, or give one to a crystal that really has none."], "structure": {"cell": {"a": 7.387, "b": 7.597, "c": 9.84, "alpha": 110.18, "beta": 107.99, "gamma": 95.76}, "sites": [["Pb", "2i", 0.0897, 0.2381, 0.4715], ["Pb", "2i", 0.2695, 0.2181, 0.8831], ["Pb", "2i", 0.3112, 0.6796, 0.2997], ["Fe", "2i", 0.1672, 0.7331, 0.9319], ["Fe", "2i", 0.4953, 0.7935, 0.7085], ["F", "2i", 0.0157, 0.7076, 0.0518], ["F", "2i", 0.0126, 0.8901, 0.358], ["F", "2i", 0.0191, 0.5092, 0.7481], ["F", "2i", 0.0564, 0.8996, 0.8414], ["F", "2i", 0.3024, 0.9363, 0.6574], ["F", "2i", 0.3213, 0.5773, 0.5257], ["F", "2i", 0.3233, 0.3508, 0.2232], ["F", "2i", 0.3246, 0.5817, 0.028], ["F", "2i", 0.3436, 0.9618, 0.1192], ["F", "2i", 0.3574, 0.3264, 0.7055], ["F", "2i", 0.3784, 0.144, 0.42], ["F", "2i", 0.379, 0.7563, 0.8522]], "relaxed_in": "r²SCAN+U (U = 2.5 eV on Fe)", "starting_structure": "a calculated one from the Materials Project"}, "values": {"refractive_index_at_long_wavelengths": 1.74, "electronic_permittivity": 3.04, "refractive_index_at_589_nm": 1.77, "refractive_index_at_589_nm_by_polarisation": {"at 33° from b": 1.77, "at 42° from a": 1.77, "at 8° from c": 1.78}, "birefringence_at_long_wavelengths": 0.018, "birefringence_at_589_nm": 0.018, "abbe_number": 35, "onset_of_direct_absorption_at_1_per_μm_eV": 4.48, "onset_above_band_gap_eV": 0.09, "onset_of_direct_absorption_at_10_per_μm_eV": 4.62, "direct_absorption_at_589_nm_per_μm": 0, "efficiency_of_an_ideal_solar_cell_0.5_μm_thick_by_direct_absorption_percent": 0.0}, "ground_state": {"method": "r²SCAN+U", "program": "dft", "energy_above_hull_meV_per_atom": 0, "magnetic_order": "ferrimagnetic"}, "notes_on_the_results": {"notes": ["Every transition is moved up by 1.04 eV, which makes the least direct gap 4.43 eV, as in HSE06. The band gap in HSE06 is 4.39 eV, and without a phonon or the flip of a spin nothing is absorbed between the two.", "The transition across r²SCAN+U's least direct gap, at a point near k = (−0.07, 0.11, 0.22), is forbidden or nearly so: its Kane energy 2|p|²/m is under 0.01 eV. The first transition at that point whose mean Kane energy is 1 eV or more lies 2.67 eV higher.", "The polarisations' onsets lie close together: their spread, from where one reaches 1 per μm to where all do, is 0.05 eV.", "Up to 11 eV, the mean ε₂, smoothed by 0.1 eV, has peaks of 0.63 at 4.7 eV, 1.6 at 6.4 eV and 4.4 at 9.0 eV.", "The remaining notes are on the crystal's structure and ground state.", "Its opposed Fe moments are equal, as in an antiferromagnet, and it counts as ferrimagnetic only because no symmetry relates their sites."]}, "run_times": {"this_property": ["HSE06 single point with band energies (34 atoms, 12 k-points, bands at 5 k-points, spin-polarised): 91 s on 16 vCPUs (AMD EPYC).", "r²SCAN+U single point with independent-particle optics (34 atoms, 96 k-points, 280 bands, k·p interpolation between the k-points, spin-polarised): 3.6 min on 16 vCPUs (AMD EPYC).", "r²SCAN+U single point with independent-particle optics (34 atoms, 96 k-points, 1 k-point for the optics, 74 empty bands, spin-polarised): 2.2 min on 16 vCPUs (AMD EPYC).", "Together these used 2.0 vCPU-hours."]}}